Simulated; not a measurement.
{"material": "rutile TiO₂ with 1 Al for Ti and 1 P for Ti in 8 formula units, in the lowest arrangement found, stress-free", "wanted": "its energy against competing phases", "series": ["rutile TiO₂ with 1 Al for Ti in 8 formula units, made neutral, in the lowest arrangement found, stress-free: what makes it neutral changes", "rutile TiO₂ with 1 Al for Ti and 1 M for Ti in 8 formula units, in the lowest arrangement found, stress-free: M changes", "rutile TiO₂ with n times 1 Al for Ti and 1 P for Ti, in the lowest arrangement found, stress-free: the share changes", "rutile TiO₂ with 1 M for Ti and 1 P for Ti in 8 formula units, in the lowest arrangement found, stress-free: M changes"], "method": "Plane-wave PAW DFT in VASP 6.6.1 (a patched build, r10), at 0 K and without spin, in a neutral periodic cell, Ti₆AlPO₁₆. It has a cutoff of 600 eV, mostly the GW potentials, a correction for Pulay stress, and 16 k-points, moved a quarter of a step off Γ. The learned potential PET-MAD relaxed all 4 distinct arrangements of the added and missing atoms. It then searched for distortions from 37 shaken starts, and PBEsol relaxed its lowest 3 minima and went on from the lowest. As the cell repeats, its added P and Al atoms form endless sheets of sites under 4.7 Å apart. Each functional relaxed the atoms and the lattice itself, and went on downhill wherever a vibration at Γ was unstable, alone or with a strain, whose stiffness was taken from the learned potential. So only distortions with this cell's period were tried. Each other phase has its own search and relaxations, in a cell and on a k-mesh of its own. The α-PbO₂-type and brookite cells had no test of their vibrations in DFT. HSE06's energies are for the r²SCAN+rVV10 structures, as PBEsol's on a fine k-mesh plus the hybrid's change from it on a coarse one.", "definitions": "A formula unit is that of the undoped host, TiO₂, with its share of any added or missing atoms. Energies have no zero-point or thermal part, and no surfaces. A cell's framework is the bonds of the cations on Ti's sites, up to 1.3 times each one's mean length. The cell counts as its phase while it keeps most of the ideal framework's bonds, gains few others, and keeps roughly its shape, so it may be tilted, distorted, or rebuilt around a dopant. Coordinations are Hoppe's effective ones.", "known_errors": ["Against measurements, where the first method is judged by marks that were set beforehand.", "The enthalpy from undoped rutile to anatase, brookite and α-PbO₂-type TiO₂, in r²SCAN+rVV10, PBEsol, the LDA and HSE06: 3 changes are off by 169%, 287%, 240% and 305% of their mean size (mark 50%); the sign is right in 0, 0, 0 and 0 of 3 (mark 100%). That misses.", "Every method here puts undoped anatase, brookite and α-PbO₂-type TiO₂ below rutile, though all three are measured to lie above it.", "In four cases, finer k-meshes moved these energies by up to 1.5 meV per formula unit (6% of that difference), and HSE06's by up to 4 meV (1% of that one).", "A doped cell is one arrangement, and not an average over them. So the arrangement, and the cell's shape, can decide the sign of a change, and of a trend with the share.", "The learned potential slightly favours polar forms. Of the first 135 cells that were searched again from another seed, two ended lower, by 1 and 4 meV per formula unit. "], "doubts": ["Some of these results are doubtful; see the notes after them."], "the anatase phase's energy over the rutile one's, in meV per formula unit": {"r²SCAN+rVV10": -1.5, "PBEsol": -47.7, "LDA": -14.5, "HSE06": -82.3, "methods_agree_on_the_sign": "too close to tell"}, "the α-PbO₂-type phase's energy over the rutile one's, in meV per formula unit": {"r²SCAN+rVV10": -16.5, "PBEsol": -29.9, "LDA": -73.1, "HSE06": 28.0, "methods_agree_on_the_sign": "no"}, "the brookite phase's energy over the rutile one's, in meV per formula unit": {"r²SCAN+rVV10": -51.0, "PBEsol": -63.7, "LDA": -65.0, "HSE06": -62.2, "methods_agree_on_the_sign": "yes"}, "changes": {"from": "rutile TiO₂, stress-free", "the anatase phase's energy over the rutile one's, in meV per formula unit": {"r²SCAN+rVV10": 2.8, "PBEsol": 15.1, "LDA": 20.1, "HSE06": 9.0, "methods_agree_on_the_sign": "yes"}, "the α-PbO₂-type phase's energy over the rutile one's, in meV per formula unit": {"r²SCAN+rVV10": 10.1, "PBEsol": -7.5, "LDA": -44.6, "HSE06": 34.2, "methods_agree_on_the_sign": "no"}, "the brookite phase's energy over the rutile one's, in meV per formula unit": {"r²SCAN+rVV10": -35.3, "PBEsol": -22.4, "LDA": -33.6, "HSE06": -21.4, "methods_agree_on_the_sign": "yes"}}, "each_phase_in_r²SCAN+rVV10": {"rutile": {"space_group": "P1", "a_b_c_A": [4.617, 4.553, 2.932], "volume_per_formula_unit_A3": 30.8, "mean_bond_A_and_coordination": {"Ti": [1.922, 5.2], "P": [1.555, 4.0], "Al": [1.913, 5.9]}, "framework's_bonds": {"ideal": 48, "lost": 2, "new": 0}, "largest_shift_from_an_ideal_site_A": 0.65, "HSE06_gap_eV": 3.99}, "anatase": {"space_group": "P1", "a_b_c_A": [3.644, 3.852, 9.594], "volume_per_formula_unit_A3": 33.66, "mean_bond_A_and_coordination": {"Ti": [1.922, 5.3], "Al": [1.881, 5.6], "P": [1.547, 4.0]}, "framework's_bonds": {"ideal": 48, "lost": 3, "new": 0}, "largest_shift_from_an_ideal_site_A": 0.61, "HSE06_gap_eV": 3.62}, "α-PbO₂-type": {"space_group": "C2", "a_b_c_A": [4.452, 5.361, 4.798], "volume_per_formula_unit_A3": 28.63, "mean_bond_A_and_coordination": {"Ti": [1.938, 5.5], "P": [1.719, 5.9], "Al": [1.88, 5.9]}, "framework's_bonds": {"ideal": 48, "lost": 0, "new": 0}, "largest_shift_from_an_ideal_site_A": 0.23, "HSE06_gap_eV": 3.99}, "brookite": {"space_group": "P1", "a_b_c_A": [9.061, 5.305, 5.182], "volume_per_formula_unit_A3": 31.07, "mean_bond_A_and_coordination": {"Ti": [1.933, 5.4], "Al": [1.9, 5.8], "P": [1.548, 4.0]}, "framework's_bonds": {"ideal": 48, "lost": 2, "new": 1}, "largest_shift_from_an_ideal_site_A": 0.92, "HSE06_gap_eV": 4.01}}, "notes_on_the_results": {"doubts": ["The brookite cell is partly rebuilt, since its framework has 1 bond that the ideal phase lacks."]}, "run_times": ["a search with the learned potential PET-MAD, 4 runs (24 atoms): 71 to 114 s each on 16 vCPUs (AMD EPYC, Intel Xeon).", "PBEsol relaxation in VASP, 15 runs (24 atoms): 65 to 472 s each on 16 vCPUs (AMD EPYC, Intel Xeon).", "PBEsol forces on displaced atoms in VASP, 18 runs (24 atoms): 555 to 1,362 s each on 16 vCPUs (AMD EPYC, Intel Xeon).", "r²SCAN+rVV10 relaxation in VASP, 4 runs (24 atoms): 270 to 1,089 s each on 16 vCPUs (AMD EPYC).", "PBEsol permittivity and Born charges by perturbation theory in VASP, 3 runs (24 atoms): 545 to 1,379 s each on 16 vCPUs (AMD EPYC, Intel Xeon).", "r²SCAN+rVV10 forces on displaced atoms in VASP, 10 runs (24 atoms): 450 to 989 s each on 16 vCPUs (AMD EPYC, Intel Xeon).", "r²SCAN+rVV10 relaxation under constant forces in VASP, 2 runs (24 atoms): 902 to 2,452 s each on 16 vCPUs (Intel Xeon).", "r²SCAN+rVV10 levels on a fine mesh in VASP (24 atoms): 603 s on 16 vCPUs (Intel Xeon).", "PBEsol relaxation under constant forces in VASP, 2 runs (24 atoms): 219 to 294 s each on 16 vCPUs (AMD EPYC).", "PBEsol levels on a fine mesh in VASP, 5 runs (24 atoms): 180 to 277 s each on 16 vCPUs (AMD EPYC, Intel Xeon).", "LDA relaxation in VASP, 4 runs (24 atoms): 47 to 269 s each on 16 vCPUs (AMD EPYC).", "LDA forces on displaced atoms in VASP, 6 runs (24 atoms): 92 to 617 s each on 16 vCPUs (AMD EPYC, Intel Xeon).", "LDA permittivity and Born charges by perturbation theory in VASP (24 atoms): 898 s on 16 vCPUs (AMD EPYC).", "LDA relaxation under constant forces in VASP, 2 runs (24 atoms): 138 to 316 s each on 16 vCPUs (AMD EPYC, Intel Xeon).", "LDA levels on a fine mesh in VASP (24 atoms): 220 s on 16 vCPUs (AMD EPYC).", "HSE06 single point in VASP, 4 runs (24 atoms): 574 to 1,054 s each on 32 vCPUs (AMD EPYC).", "dielectric-dependent hybrid single point in VASP (24 atoms): 425 s on 32 vCPUs (AMD EPYC).", "a search with the learned potential PET-MAD, 2 runs (24 atoms): 110 to 175 s each on 32 vCPUs (AMD EPYC, Intel Xeon)."]}